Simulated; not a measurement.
{"series": "HCl splitting across Hf–O in amorphous films", "what_changes": "the film", "about": "These values are gathered from the members' own records, and the series may have further members that aren't given here. A pair of members is compared in the methods that have both. The methods disagree on it if two put it in opposite orders, each by more than any stated margin, and it's otherwise too close to tell if one is within that margin. Signs are counted likewise. A percentage is null where the mean size is within the margin. Agreement between methods doesn't show that they're right.", "quantities": [{"quantity": "the lowest energy of reaction, in eV", "methods_and_checks": ["Plane-wave PAW DFT in VASP 6.6.1, at Γ, in periodic amorphous cells with no surface, which a learned potential quenched or annealed and DFT relaxed. The learned potential PET-MAD searched the bonds, and r²SCAN+rVV10 repeated a few. The other methods are single points at its structures. A molecule H–Y splits across a bond M–X, to give M–Y and X–H. It reacts, with no second one to help it, and energies have no zero-point term. A top is a path's highest saddle, and its barrier counts from the lowest minimum found before it, inside the film. A lowest value is among the few bonds that DFT repeated, and a typical one is a mean over about three near the potential's median. Energies over the free gas include the strain of making room in a cell of fixed volume, which a surface would spare, and which can outweigh the bonds' own energies in a dense film or for a large molecule. At a metal, Y usually ends among several cations, of which M is only one and needn't be the nearest, so a film's different bonds can give much the same products. In a silicate X may have no second Si, so that the reaction there cuts no bridge between two Si. These reactions missed our thin check against measurements: the lowest energies of reaction were about 1.1 eV (530%) too low, the measured ones lay between our lowest and typical ones, and one of three orders was wrong. In small molecules all four functionals put such tops about 0.2 eV (15%) under CCSD(T)'s, so their agreement doesn't bound the error. A typical value is also unsure by about 0.2 eV (11 to 27%), from the choice of bonds. In films with a metal, a harder search moved values by up to 0.4 eV (about half their size), and a large molecule's typical ones by far more."], "members": [{"member": "amorphous HfAl₂O₅", "r²SCAN+rVV10": -0.77, "r²SCAN": -0.36, "rev-vdW-DF2": -0.58, "PBE0-D3(BJ)": -0.79}, {"member": "amorphous HfO₂", "note": "M and X stay bonded.", "r²SCAN+rVV10": -0.67, "r²SCAN": -0.25, "rev-vdW-DF2": -0.41, "PBE0-D3(BJ)": -0.74}, {"member": "amorphous HfSiO₄", "note": "M and X stay bonded.", "r²SCAN+rVV10": -1.46, "r²SCAN": -1.11, "rev-vdW-DF2": -1.14, "PBE0-D3(BJ)": -1.44}, {"member": "amorphous Hf₂Si₂O₅N₂", "note": "M and X stay bonded.", "r²SCAN+rVV10": -1.92, "r²SCAN": -1.51, "rev-vdW-DF2": -1.68, "PBE0-D3(BJ)": -1.89}, {"member": "amorphous La₂Hf₂O₇", "note": "None is given, as at a bond that DFT didn't try or didn't finish the potential puts the products 1.5 eV or more under DFT's lowest."}], "agreement": {"margin": 0.1, "all methods": {"on_each_member's_sign": {"agree": 4, "disagree": 0}, "on_each_pair's_order": {"agree": 5, "disagree": 0, "too_close_to_tell": 1}}, "r²SCAN against r²SCAN+rVV10": {"on_each_member's_sign": {"agree": 4, "disagree": 0}, "on_each_pair's_order": {"agree": 5, "disagree": 0, "too_close_to_tell": 1}, "mean_difference": 0.397, "mean_absolute_difference_as_percent_of_the_mean_size": 33.0, "mean_absolute_difference_in_changes_between_members_as_percent_of_their_mean_size": 4.7}, "rev-vdW-DF2 against r²SCAN+rVV10": {"on_each_member's_sign": {"agree": 4, "disagree": 0}, "on_each_pair's_order": {"agree": 5, "disagree": 0, "too_close_to_tell": 1}, "mean_difference": 0.253, "mean_absolute_difference_as_percent_of_the_mean_size": 21.0, "mean_absolute_difference_in_changes_between_members_as_percent_of_their_mean_size": 9.2}, "PBE0-D3(BJ) against r²SCAN+rVV10": {"on_each_member's_sign": {"agree": 4, "disagree": 0}, "on_each_pair's_order": {"agree": 5, "disagree": 0, "too_close_to_tell": 1}, "mean_difference": -0.01, "mean_absolute_difference_as_percent_of_the_mean_size": 2.9, "mean_absolute_difference_in_changes_between_members_as_percent_of_their_mean_size": 7.7}}}, {"quantity": "a typical energy of reaction, in eV", "methods_and_checks": ["Plane-wave PAW DFT in VASP 6.6.1, at Γ, in periodic amorphous cells with no surface, which a learned potential quenched or annealed and DFT relaxed. The learned potential PET-MAD searched the bonds, and r²SCAN+rVV10 repeated a few. The other methods are single points at its structures. A molecule H–Y splits across a bond M–X, to give M–Y and X–H. It reacts, with no second one to help it, and energies have no zero-point term. A top is a path's highest saddle, and its barrier counts from the lowest minimum found before it, inside the film. A lowest value is among the few bonds that DFT repeated, and a typical one is a mean over about three near the potential's median. Energies over the free gas include the strain of making room in a cell of fixed volume, which a surface would spare, and which can outweigh the bonds' own energies in a dense film or for a large molecule. At a metal, Y usually ends among several cations, of which M is only one and needn't be the nearest, so a film's different bonds can give much the same products. In a silicate X may have no second Si, so that the reaction there cuts no bridge between two Si. These reactions missed our thin check against measurements: the lowest energies of reaction were about 1.1 eV (530%) too low, the measured ones lay between our lowest and typical ones, and one of three orders was wrong. In small molecules all four functionals put such tops about 0.2 eV (15%) under CCSD(T)'s, so their agreement doesn't bound the error. A typical value is also unsure by about 0.2 eV (11 to 27%), from the choice of bonds. In films with a metal, a harder search moved values by up to 0.4 eV (about half their size), and a large molecule's typical ones by far more."], "members": [{"member": "amorphous HfAl₂O₅", "note": "It's over 3 bonds. The potential found a path of this reaction's own at only 12 of 24 random bonds. M and X stay bonded at 2 of them.", "r²SCAN+rVV10": 1.62, "r²SCAN": 2.0, "rev-vdW-DF2": 1.87, "PBE0-D3(BJ)": 1.45}, {"member": "amorphous HfO₂", "note": "It's over 3 bonds. The potential found a path of this reaction's own at only 13 of 24 random bonds. M and X stay bonded at 2 of them. A doubt at one of them: With the gas taken from the path's start, the film relaxes to a form 1.37 eV over its first, so energies over the bare film may be too high by as much.", "r²SCAN+rVV10": 1.65, "r²SCAN": 2.08, "rev-vdW-DF2": 1.83, "PBE0-D3(BJ)": 1.55}, {"member": "amorphous HfSiO₄", "note": "It's over 3 bonds. The potential found a path of this reaction's own at only 7 of 24 random bonds. M and X stay bonded at 3 of them.", "r²SCAN+rVV10": 0.51, "r²SCAN": 0.86, "rev-vdW-DF2": 0.67, "PBE0-D3(BJ)": 0.54}, {"member": "amorphous Hf₂Si₂O₅N₂", "note": "It's over 3 bonds. The potential found a path of this reaction's own at only 8 of 24 random bonds. M and X stay bonded at 1 of them. A doubt at one of them: With the gas taken from the path's start, the film relaxes to a form 0.48 eV over its first, so energies over the bare film may be too high by as much.", "r²SCAN+rVV10": 0.09, "r²SCAN": 0.48, "rev-vdW-DF2": 0.29, "PBE0-D3(BJ)": -0.03}, {"member": "amorphous La₂Hf₂O₇", "note": "It's over 3 bonds. The potential found a path of this reaction's own at only 9 of 16 random bonds. M and X stay bonded at 2 of them. A doubt at one of them: With the gas taken from the path's start, the film relaxes to a form 0.12 eV over its first, so energies over the bare film may be too high by as much. A doubt at one of them: With the gas taken from the path's start, the film relaxes to a form 0.21 eV over its first, so energies over the bare film may be too high by as much. A doubt at one of them: It isn't known whether the film goes back to what it was once the gas is taken away.", "r²SCAN+rVV10": 0.85, "r²SCAN": 1.22, "rev-vdW-DF2": 1.01, "PBE0-D3(BJ)": 0.61}], "agreement": {"margin": 0.1, "all methods": {"on_each_member's_sign": {"agree": 4, "disagree": 0, "too_close_to_tell": 1}, "on_each_pair's_order": {"agree": 8, "disagree": 0, "too_close_to_tell": 2}}, "r²SCAN against r²SCAN+rVV10": {"on_each_member's_sign": {"agree": 4, "disagree": 0, "too_close_to_tell": 1}, "on_each_pair's_order": {"agree": 9, "disagree": 0, "too_close_to_tell": 1}, "mean_difference": 0.384, "mean_absolute_difference_as_percent_of_the_mean_size": 40.7, "mean_absolute_difference_in_changes_between_members_as_percent_of_their_mean_size": 4.3}, "rev-vdW-DF2 against r²SCAN+rVV10": {"on_each_member's_sign": {"agree": 4, "disagree": 0, "too_close_to_tell": 1}, "on_each_pair's_order": {"agree": 9, "disagree": 0, "too_close_to_tell": 1}, "mean_difference": 0.19, "mean_absolute_difference_as_percent_of_the_mean_size": 20.1, "mean_absolute_difference_in_changes_between_members_as_percent_of_their_mean_size": 5.2}, "PBE0-D3(BJ) against r²SCAN+rVV10": {"on_each_member's_sign": {"agree": 4, "disagree": 0, "too_close_to_tell": 1}, "on_each_pair's_order": {"agree": 8, "disagree": 0, "too_close_to_tell": 2}, "mean_difference": -0.12, "mean_absolute_difference_as_percent_of_the_mean_size": 14.0, "mean_absolute_difference_in_changes_between_members_as_percent_of_their_mean_size": 14.4}}}]}